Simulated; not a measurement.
{"kind": "the pinning of a ferroelectric domain wall by a point defect", "material": "GaN", "phase": "wurtzite (P6₃mc), whose non-polar parent has flat hexagonal layers. That phase is assumed, and needn't be the stable one, nor switch in practice", "condition": "on its own relaxed lattice", "wall": "180° wall on (21-30), an IDB* with a kink every 2½ cells, whose step moves those kinks", "defect": "Nb in place of Ga, with a charge of +2", "site": "at (0.333, 0.667, 0) of the non-polar parent's cell", "method": "Plane-wave PAW DFT at 0 K, with no applied field and no zero-point energy, in our DFT code, whose builds are named with the runs below. The main method is r²SCAN+rVV10, on whose forces the structures were relaxed. The periodic cell has 216 sites and two walls, and is 28 Å long. Its vectors are held at the clean cell's, midway through a step. The defect repeats every 8.4 Å along the wall, one to 87 Å², and every energy is for that area. A uniform background balances its charge, with no correction. Its images make a charged sheet, whose field can attract a wall that is more polarisable than a domain. One wall was put at 8 places, 1.0 Å apart. At each, the defect began on its own site, wherever the switching had carried that, and its diffusion wasn't searched. Deep in a domain the defect lies 8.7 Å or more from either wall. Each time DFT relaxed it, the learned potential PET-MAD then relaxed 11 shaken copies, and DFT tried the lowest other forms that it found, and those from the wall's other places, if any. A wall's stated distance leaves out any slide or lean of under a fifth of a step. At its lowest place, the host's moves and any empty site count from a clean cell whose wall lies only about there, which can shift them by 0.1 Å or more. A climbing elastic band joins each place to the next. It began on the clean wall's path, and on another too where PET-MAD found a lower one from other orders of the moving rows. The values in r²SCAN, PBEsol, LDA and HSE06 are single points on the main method's structures, stretched to each one's own lattice, which tend to agree better than separate relaxations would. Our DFT code's energies are on a shifted 2×2×1 k-mesh, at a cutoff of 540 eV (510 in HSE06). Its search for lower electronic states was on for each of those points, which were closed shells, without spin.", "numerical_checks": "For 55 cases in AlN, GaN and ZnO, a cell of 1.5 or 2 times the area, with longer columns, changed 54 bindings by 0.012 eV on average (7% of their mean size, and 0.15 eV at most, though some under 0.04 eV rose by half or more), and one by 0.22 eV, or 46% (GaN's N vacancy with a charge of +3, which took another form in the wider cell). But the barrier through the defect, less the clean wall's, fell in 46 of the 47 that have one, on average by about 100% of its mean size, and in nine enough to change its sign. For three defects in PbTiO₃, at 2.25 times the area, those two changes were 27% and 87%. For six at HfO₂'s Pbca wall, at twice the area, they were 7% and 104%, and for a charged vacancy the second changed sign. At another of HfO₂'s (010) walls three bindings fell by 8 to 38%, most for a charged vacancy that had held the wall partway through a step. So barriers, and such bindings, hold only for the cell that is named. Other walls of fluorites, and the niobates, hadn't been compared so. In 16 cases VASP's bindings on the same structures differed by 4% on average. Three times as many shaken copies changed none of 15 defects in AlN, HfO₂ and PbTiO₃ by over 1 meV, but shakes can miss a lower form altogether. Only fluorites can have had such starts, and the method says if they did. ", "series": ["The 180° wall on (21-30), an IDB* with a kink every 2½ cells, whose step moves those kinks, in GaN, on its own relaxed lattice, with a defect at (0.333, 0.667, 0) of the non-polar parent's cell, in a supercell of 216 sites, changing the defect"], "lab_check": "No measured barrier or binding energy was found, nor any directly measured wall energy, so those are unchecked. The main method met five of six marks on walls' structure and gap, which were set beforehand. At GaN's (10-10) wall one domain's Ga layers lie 7.5 pm along c from the other's N layers, against a measured 8 ± 1 (7% less), and the wall expands by 4.7 pm, against 0 ± 4, which is the miss (1.7% of the planes' spacing; Labat et al., doi:10.1021/acsnano.5b03857). That plane is lower than (11-20), as is seen. The gap there is unchanged within 0.4%, where luminescence suggests a fall of 0.55% (arXiv:1607.04036). That met its mark only barely, so small changes of a gap shouldn't be trusted. In GaN with 31% Sc, the steps between facing columns are 2% larger for the metals, and 15% smaller for N, than those imaged in a film that its authors modelled at that share (arXiv:2312.08645).", "frame": "The wall lies in the xy plane, with the domain A above it and B below, and a step moves it upwards, so that B grows. From the non-polar parent, A's cations are shifted against its anions towards +x, and B's towards −x, and at a 90° wall both towards +z as well. A row is a line of atoms along x.", "meanings": "The binding energy is how far the lowest of the wall's places lies below the defect deep in the domain that it prefers. It's about zero or negative for a defect that repels the wall. The highest climb is the largest rise from any place to a later one as the wall passes, where steps beyond those calculated are taken to have the clean barrier.", "binding_energy_eV": {"r²SCAN+rVV10": 0.202, "r²SCAN": 0.198, "PBEsol": 0.201, "LDA": 0.204, "HSE06": 0.199}, "energy_deep_in_B_less_that_deep_in_A_eV": {"r²SCAN+rVV10": 0.0, "r²SCAN": 0.0, "PBEsol": 0.001, "LDA": 0.0, "HSE06": 0.001}, "clean_wall's_barrier_eV": {"r²SCAN+rVV10": 1.138, "r²SCAN": 1.135, "PBEsol": 1.095, "LDA": 1.146, "HSE06": 1.137}, "barrier_of_the_step_through_the_defect_upwards_and_downwards_eV": {"r²SCAN+rVV10": [0.683, 0.686], "r²SCAN": [0.704, 0.708], "PBEsol": [0.655, 0.659], "LDA": [0.657, 0.661], "HSE06": [0.708, 0.711]}, "highest_climb_to_pass_the_defect_upwards_and_downwards_eV": {"r²SCAN+rVV10": [1.34, 1.34], "r²SCAN": [1.333, 1.333], "PBEsol": [1.296, 1.295], "LDA": [1.35, 1.35], "HSE06": [1.336, 1.336]}, "agreement": "The methods agree on the sign of the defect's binding energy to the wall, and span 3% of the largest value. The methods agree on the sign of the barrier of the step through the defect, as the mean of its two directions, less the clean wall's, and span 12% of the largest value. The methods agree on the sign of the highest climb to pass the defect, in the harder direction, less the clean wall's barrier, and span 3% of the largest value.", "as_the_wall_passes": {"states": ["defect deep in A", "wall 3.5 Å below the defect", "top of band 1", "wall 2.4 Å below the defect", "top of band 2", "wall 1.4 Å below the defect", "top of band 3", "wall 0.3 Å below the defect", "top of band 4", "wall 0.7 Å above the defect", "top of band 5", "wall 1.7 Å above the defect", "top of band 6", "wall 2.8 Å above the defect", "top of band 7", "wall 3.8 Å above the defect", "defect deep in B"], "energies_eV": {"r²SCAN+rVV10": [0.0, 0.023, 1.111, -0.064, 0.954, -0.039, 1.03, -0.168, 0.514, -0.172, 0.815, -0.202, 0.993, -0.087, 1.08, 0.0, 0.0], "r²SCAN": [0.0, 0.023, 1.11, -0.062, 0.957, -0.032, 1.037, -0.159, 0.545, -0.162, 0.821, -0.198, 0.993, -0.086, 1.078, 0.0, 0.0], "PBEsol": [0.0, 0.02, 1.061, -0.067, 0.905, -0.048, 0.973, -0.175, 0.48, -0.179, 0.77, -0.201, 0.945, -0.087, 1.033, -0.001, 0.001], "LDA": [0.0, 0.02, 1.111, -0.068, 0.951, -0.062, 1.009, -0.191, 0.466, -0.195, 0.814, -0.204, 0.995, -0.088, 1.082, -0.001, 0.0], "HSE06": [0.0, 0.028, 1.119, -0.06, 0.964, -0.03, 1.042, -0.16, 0.548, -0.163, 0.822, -0.199, 0.996, -0.085, 1.084, 0.003, 0.001]}}, "in_r²SCAN+rVV10": {"clean_wall_energy_mJ_per_m2": 390, "single_domain": {"lattice_Å": {"a": 3.177, "c": 5.174}, "change_of_polarisation_as_the_wall_passes_by_Berry_phases_µC_per_cm2": 268.4}, "deep_in_A": {"Nb in place of Ga": {"distances_to_the_nearest_counter_ions_Å": [1.95, 1.95, 1.95, 1.95, 3.16], "Bader_charge": 2.39}, "furthest_move_of_a_host_atom": "Ga, by 0.10 Å"}, "deep_in_B": {"Nb in place of Ga": {"distances_to_the_nearest_counter_ions_Å": [1.95, 1.95, 1.95, 1.95, 3.16], "Bader_charge": 2.39}, "furthest_move_of_a_host_atom": "Ga, by 0.10 Å"}, "at_the_lowest_of_the_wall's_places": {"Nb in place of Ga": {"distances_to_the_nearest_counter_ions_Å": [1.93, 1.93, 1.96, 1.96, 3.18], "Bader_charge": 2.4}, "furthest_move_of_a_host_atom": "Ga, by 0.10 Å"}}, "from_the_last_filled_level_to_the_first_empty_one_on_the_k-mesh_deep_in_A_deep_in_B_and_at_the_lowest_place_eV": {"about": "The charged sheet bends the bands across this cell, which can narrow these by 1 eV or more, and in a squat cell its images can widen them. So they're neither the crystal's gap nor a lone defect's level.", "r²SCAN+rVV10": [1.89, 1.89, 1.92], "HSE06": [2.67, 2.67, 2.7], "with_the_walls_and_no_defect": {"r²SCAN+rVV10": 3.39, "HSE06": 4.23}}, "structure_in_r²SCAN+rVV10": {"about": "The atoms within 3.9 Å of the defect at the lowest of the wall's places, in Å from it.", "atoms": ["Nb 0.000 0.000 0.000", "N 0.594 1.809 0.317", "N 0.599 -1.215 1.377", "N 0.610 -0.610 -1.755", "N -1.957 -0.010 -0.011", "N 3.178 -0.009 -0.005", "Ga -0.010 -3.037 1.011", "Ga -2.630 1.829 0.300", "Ga 2.623 -0.617 -1.780", "Ga -0.041 3.036 -1.101", "Ga -2.626 -1.263 1.395", "Ga 2.671 1.814 0.323", "Ga 2.666 -1.231 1.400", "Ga -0.044 -2.455 -2.141", "Ga -0.043 0.626 -3.210", "Ga -2.652 -0.629 -1.817", "Ga 0.711 2.432 2.226", "Ga 0.709 -0.588 3.295", "N 0.050 1.190 3.510", "N 0.620 -3.603 -0.711", "N 0.611 2.397 -2.789", "N -1.973 -3.001 1.002", "N -1.971 2.999 -1.062", "N -1.978 0.593 -3.133", "N -1.978 -2.413 -2.096"]}, "run_times": ["r²SCAN+rVV10 relaxation of the unit cell in our DFT code, with starts or steps proposed by the learned potential PET-MAD, and its Berry phases (4 atoms): 25 s on 8 vCPUs (AMD EPYC).", "r²SCAN+rVV10 relaxations and elastic bands of a clean wall in our DFT code, with starts or steps proposed by the learned potential PET-MAD (108 atoms): 1,706 s on 8 vCPUs (AMD EPYC).", "r²SCAN+rVV10 single points in our DFT code, with a search for lower electronic states (108 atoms): 219 s on 8 vCPUs (AMD EPYC).", "r²SCAN+rVV10 relaxations and elastic bands of the clean wall in the defect's cell, in our DFT code, with starts or steps proposed by the learned potential PET-MAD (216 atoms): 3,558 s on 32 vCPUs (AMD EPYC).", "r²SCAN+rVV10 relaxations of the defect with the wall at one place, in our DFT code, with starts or steps proposed by the learned potential PET-MAD, 10 runs (216 atoms): 141 to 433 s each on 16 vCPUs (AMD EPYC, Intel Xeon).", "r²SCAN+rVV10 relaxations in our DFT code, where the defect's forms at the wall's places differed, from each other's: 7 s on 16 vCPUs (AMD EPYC).", "r²SCAN+rVV10 elastic bands of one step of the wall, in our DFT code, with starts or steps proposed by the learned potential PET-MAD, 7 runs (216 atoms): 1,362 to 2,893 s each on 16 vCPUs (AMD EPYC, Intel Xeon).", "r²SCAN+rVV10 single points in our DFT code, with a search for lower electronic states, 2 runs (216 atoms): 608 to 2,897 s each on 16 vCPUs (AMD EPYC).", "r²SCAN relaxation of the unit cell in our DFT code, with starts or steps proposed by the learned potential PET-MAD, and its Berry phases (4 atoms): 25 s on 8 vCPUs (AMD EPYC).", "r²SCAN single points in our DFT code, with a search for lower electronic states, 2 runs (216 atoms): 405 to 3,684 s each on 16 vCPUs (AMD EPYC, Intel Xeon).", "PBEsol relaxation of the unit cell in our DFT code, with starts or steps proposed by the learned potential PET-MAD, and its Berry phases (4 atoms): 22 s on 8 vCPUs (AMD EPYC).", "PBEsol single points in our DFT code, with a search for lower electronic states, 2 runs (216 atoms): 394 to 2,493 s each on 16 vCPUs (AMD EPYC, Intel Xeon).", "LDA relaxation of the unit cell in our DFT code, with starts or steps proposed by the learned potential PET-MAD, and its Berry phases (4 atoms): 28 s on 8 vCPUs (AMD EPYC).", "LDA single points in our DFT code, with a search for lower electronic states, 2 runs (216 atoms): 319 to 948 s each on 16 vCPUs (AMD EPYC).", "HSE06 relaxation of the unit cell in our DFT code, with starts or steps proposed by the learned potential PET-MAD (4 atoms): 28 s on 8 vCPUs (AMD EPYC).", "HSE06 single points in our DFT code, with a search for lower electronic states (216 atoms): 190 s on one H200.", "HSE06 single points in our DFT code, with a search for lower electronic states (216 atoms): 11,543 s on 32 vCPUs (AMD EPYC)."]}